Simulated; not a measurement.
{"material": "Al0.75Sc0.25N with Mg on 4.17% of the cation sites and Hf on 4.17% of the cation sites, stress-free", "wanted": "its permittivity, stiffness and piezoelectric constants", "series": ["Wurtzites with 2 Mg on cation sites and 2 Hf on cation sites, in a cell of 48 formula units, stress-free: the host changes", "Al0.75Sc0.25N with 2 Mg on cation sites and 2 X on cation sites, in a cell of 48 formula units, stress-free: the element X changes", "Al0.75Sc0.25N with n Mg on cation sites and n Hf on cation sites, in a cell of 48 formula units, stress-free: the number n changes", "Al0.75Sc0.25N with 2 X on cation sites and 2 Hf on cation sites, in a cell of 48 formula units, stress-free: the element X changes"], "method": "Plane-wave PAW DFT in our DFT code, at 0 K, in a neutral periodic cell of 48 formula units, Al32Sc12Hf2Mg2N48, with a smooth cutoff centred at 570 eV (510 in HSE06). Structures were searched with the learned potential PET-MAD, and relaxed on the forces of r²SCAN+rVV10. The cations are in one fixed quasi-random arrangement. The cell's a and c are relaxed, and it keeps its hexagonal shape. Values in r²SCAN, PBEsol, LDA and HSE06 are each relaxed again in that functional, on its own lattice. Gaps are between the last filled and the first empty level on four k-points that include Γ, after a search for lower electronic states. Optical permittivities and Born charges are by perturbation theory, on k-points that our DFT code refines. The ions' harmonic response, the stiffness and the Berry phases are by finite differences on the k-point (¼, ¼, ¼), and in HSE06 on those four points.", "definitions": "Permittivities are relative and at fixed strain, stiffnesses are at fixed field, and piezoelectric constants are the proper ones. All are those of one domain, with no part from moving walls, hopping defects or a change of phase. Axis 3 is c, from a cation to the anion that it bonds along c, and the tensors are averaged about it. d33f = e33/C33 and e31f = e31 − e33·C13/C33 are a clamped film's, kt² = e33²/(e33² + ε₀·ε33·C33), and the sound speed is the longitudinal one at open circuit. The effective polar frequency is that at which one vibration with all the Born charges' strength would give the ions' part of the permittivity. The shifts are means along axis 3, for a field or a strain along it, and linearity is tested only there. Coordinations are Hoppe's effective ones.", "known_errors": ["Mean errors of r²SCAN+rVV10 against measurements at room temperature, with marks that were set beforehand: undoped wurtzites' stiffness, 5% on 15 values (mark 10%); undoped wurtzites' piezoelectric constants, 17% on 6 values (mark 20%); undoped wurtzites' static permittivity, 8% on 5 values (mark 15%); AlScN's stiffness, 5% on 14 values (mark 10%) and 8% on 6 changes with doping (mark 50%); AlScN's piezoelectric constants e, 10% on 11 values (mark 20%) and 22% on 2 changes with doping (mark 50%); AlScN's piezoelectric constants d, 13% on 7 values (mark 30%); d33 in wurtzite alloys other than AlScN, 57% on 4 values (mark 30%), which misses; their gain in d33, 37% on 6 changes with doping (mark 50%); AlN alloys' coupling, 36% on 7 values (mark 30%) and 65% on 2 changes with doping (mark 50%), which misses; AlN alloys' sound speed, 6% on 5 values (mark 7%) and 20% on 3 changes with doping (mark 50%); AlN alloys' static permittivity, 19% on 8 values (mark 20%); wurtzites' optical permittivity, 12% on 11 values (mark 10%) and 37% on 5 changes with doping (mark 50%), which misses.", "For AlN and its alloys alone, the sizes were off by these amounts: static permittivity −35 to +15% (9 values); constants e −13 to +24% (14 values); constants d −22 to +28% (9 values); coupling −4 to +94% (7 values); stiffness −16 to +14% (19 values); optical permittivity −6 to −3% (3 values).", "Most alloys' measured values are films' or resonators', and laboratories differ by up to about half, so that error may not all be the method's. Strained films, GaN's piezoelectric constants and hosts other than AlN, GaN and ZnO weren't checked against measurements.", "Against denser k-meshes, in three alloys, the semilocal permittivities, stiffnesses and e33 moved by 0.2% at most, and the shears' e by under 2%.", "In 8 polar cells VASP, along our DFT code's patterns of shifts, differed on average by 12.6% in the ions' part of ε33, 1.2% in e33 and 0.3% in C33.", "In 12 nitride alloys, the standard deviation between two or three quasi-random arrangements was 0 to 8% in e33, 1 to 12% in d33f and 0 to 5% in ε33."], "phases": {"wurtzite": {"static_permittivity_33": {"r²SCAN+rVV10": 12.63, "r²SCAN": 12.64, "PBEsol": 13.58, "LDA": 13.38, "HSE06": 12.53}, "static_permittivity_11": {"r²SCAN+rVV10": 9.28, "r²SCAN": 9.32, "PBEsol": 9.83, "LDA": 9.64, "HSE06": 9.12}, "optical_permittivity_33": {"r²SCAN+rVV10": 5.16, "r²SCAN": 5.13, "PBEsol": 5.66, "LDA": 5.6, "HSE06": 4.92}, "optical_permittivity_11": {"r²SCAN+rVV10": 4.92, "r²SCAN": 4.9, "PBEsol": 5.34, "LDA": 5.3, "HSE06": 4.7}, "e33_C_per_m2": {"r²SCAN+rVV10": 2.39, "r²SCAN": 2.3, "PBEsol": 2.55, "LDA": 2.69, "HSE06": 2.41}, "e31_C_per_m2": {"r²SCAN+rVV10": -0.72, "r²SCAN": -0.69, "PBEsol": -0.75, "LDA": -0.79, "HSE06": -0.71}, "e15_C_per_m2": {"r²SCAN+rVV10": -0.28, "r²SCAN": -0.26, "PBEsol": -0.28, "LDA": -0.29, "HSE06": -0.27}, "d33_pm_per_V": {"r²SCAN+rVV10": 18.6, "r²SCAN": 17.2, "PBEsol": 24.1, "LDA": 26.0, "HSE06": 18.9}, "d31_pm_per_V": {"r²SCAN+rVV10": -6.9, "r²SCAN": -6.3, "PBEsol": -8.8, "LDA": -9.5, "HSE06": -6.9}, "d15_pm_per_V": {"r²SCAN+rVV10": -2.7, "r²SCAN": -2.6, "PBEsol": -3.0, "LDA": -3.0, "HSE06": -2.6}, "d33f_pm_per_V": {"r²SCAN+rVV10": 10.62, "r²SCAN": 10.1, "PBEsol": 12.73, "LDA": 13.18, "HSE06": 10.81}, "e31f_C_per_m2": {"r²SCAN+rVV10": -2.12, "r²SCAN": -1.98, "PBEsol": -2.4, "LDA": -2.61, "HSE06": -2.13}, "thickness_coupling_kt2_percent": {"r²SCAN+rVV10": 18.5, "r²SCAN": 17.2, "PBEsol": 21.2, "LDA": 23.0, "HSE06": 19.0}, "C33_GPa": {"r²SCAN+rVV10": 225, "r²SCAN": 228, "PBEsol": 200, "LDA": 204, "HSE06": 223}, "C11_GPa": {"r²SCAN+rVV10": 314, "r²SCAN": 313, "PBEsol": 296, "LDA": 310, "HSE06": 315}, "C12_GPa": {"r²SCAN+rVV10": 147, "r²SCAN": 143, "PBEsol": 144, "LDA": 154, "HSE06": 146}, "C13_GPa": {"r²SCAN+rVV10": 131, "r²SCAN": 128, "PBEsol": 129, "LDA": 138, "HSE06": 131}, "C44_GPa": {"r²SCAN+rVV10": 102, "r²SCAN": 101, "PBEsol": 95, "LDA": 99, "HSE06": 103}, "sound_speed_along_c_km_per_s": {"r²SCAN+rVV10": 8.6, "r²SCAN": 8.6, "PBEsol": 8.25, "LDA": 8.32, "HSE06": 8.58}, "gap_eV": {"r²SCAN+rVV10": 3.51, "r²SCAN": 3.53, "PBEsol": 3.08, "LDA": 3.06, "HSE06": 4.38}, "lattice_constants_A": {"r²SCAN+rVV10": [3.254, 5.005], "r²SCAN": [3.257, 5.02], "PBEsol": [3.261, 4.99], "LDA": [3.238, 4.938], "HSE06": [3.257, 5.003]}, "what_explains_them_in_r²SCAN+rVV10": {"c_over_a": 1.538, "mean_u": 0.3936, "least_and_most_buckling_of_a_column_A": [0.32, 0.63], "volume_per_cation_site_A3": 22.95, "density_g_per_cm3": 3.739, "by_element": {"Al": {"coordination": 4.0, "bond_A": 1.904, "bader_charge_e": 2.49, "born_charge_11_33_e": [2.62, 2.75], "shift_against_N_pm_per_MV_per_cm": 0.26, "shift_against_N_pm_per_percent_of_strain": 1.03}, "Hf": {"coordination": 4.0, "bond_A": 2.038, "bader_charge_e": 2.32, "born_charge_11_33_e": [3.6, 4.02], "shift_against_N_pm_per_MV_per_cm": 0.34, "shift_against_N_pm_per_percent_of_strain": 1.71}, "Sc": {"coordination": 4.0, "bond_A": 2.079, "bader_charge_e": 1.89, "born_charge_11_33_e": [3.0, 3.27], "shift_against_N_pm_per_MV_per_cm": 0.46, "shift_against_N_pm_per_percent_of_strain": 2.27}, "Mg": {"coordination": 4.0, "bond_A": 2.065, "bader_charge_e": 1.69, "born_charge_11_33_e": [1.86, 1.93], "shift_against_N_pm_per_MV_per_cm": 0.31, "shift_against_N_pm_per_percent_of_strain": 1.61}, "N": {"coordination": 3.8, "bond_A": 1.943, "bader_charge_e": -2.3, "born_charge_11_33_e": [-2.72, -2.9]}}, "largest_shear_stress_that_the_held_shape_leaves_GPa": 0.5, "effective_polar_frequency_11_33_per_cm": [614, 498], "ions'_part_of_the_permittivity_33": {"linear": 7.48, "between fields of ±1 MV/cm": 7.46}, "with_the_ions_clamped": {"e33_C_per_m2": -0.49, "C33_GPa": 374}, "ions'_part_of_e33_C_per_m2": {"linear": 2.88, "between strains of ±0.5%": 2.88}}}}, "changes": {"from": "AlN with Sc on 25% of the cation sites, stress-free", "the wurtzite phase's static permittivity along c": {"r²SCAN+rVV10": 0.66, "r²SCAN": 0.66, "PBEsol": 0.78, "LDA": 0.8, "HSE06": 0.67, "methods_agree_on_the_sign": "yes"}, "the wurtzite phase's e33, in C/m²": {"r²SCAN+rVV10": 0.14, "r²SCAN": 0.13, "PBEsol": 0.19, "LDA": 0.2, "HSE06": 0.14, "methods_agree_on_the_sign": "yes"}, "the wurtzite phase's d33 with its plane clamped, in pm/V": {"r²SCAN+rVV10": 1.56, "r²SCAN": 1.44, "PBEsol": 2.18, "LDA": 2.34, "HSE06": 1.61, "methods_agree_on_the_sign": "yes"}, "the wurtzite phase's thickness coupling kt², in %": {"r²SCAN+rVV10": 2.4, "r²SCAN": 2.2, "PBEsol": 3.2, "LDA": 3.5, "HSE06": 2.4, "methods_agree_on_the_sign": "yes"}, "the wurtzite phase's C33, in GPa": {"r²SCAN+rVV10": -23, "r²SCAN": -23, "PBEsol": -24, "LDA": -26, "HSE06": -23, "methods_agree_on_the_sign": "yes"}}, "r²SCAN+rVV10_structure_of_the_wurtzite_phase": {"cell_A": [[9.763, 0.0, 0.0], [0.0, 11.273, 0.0], [0.0, 0.0, 10.009]], "fractional_positions": {"Al": "0.9997 0.0019 0.0022; 0.1622 0.2474 0.0086; 0.9987 0.1614 0.2515; 0.1605 0.4097 0.2512; 0.9935 0.9991 0.5015; 0.1543 0.2491 0.4967; 0.9953 0.1576 0.7546; 0.9979 0.4988 0.0080; 0.1568 0.9200 0.2571; 0.9960 0.5043 0.4968; 0.1554 0.7535 0.5073; 0.9898 0.6736 0.7499; 0.1598 0.9197 0.7480; 0.3321 0.1727 0.2638; 0.5051 0.4088 0.2591; 0.5101 0.2478 0.5003; 0.3354 0.4969 0.0159; 0.5030 0.7525 0.9985; 0.5082 0.9224 0.2574; 0.5109 0.7538 0.5039; 0.5036 0.9150 0.7465; 0.8392 0.2439 0.0034; 0.6686 0.1612 0.2569; 0.6743 0.9971 0.5038; 0.8344 0.2420 0.5006; 0.6738 0.1581 0.7488; 0.8351 0.7527 0.0005; 0.8357 0.9200 0.2530; 0.6711 0.5057 0.5007; 0.8348 0.7515 0.5028; 0.6733 0.6797 0.7567; 0.8391 0.9156 0.7492", "Hf": "0.1634 0.4157 0.7530; 0.8334 0.4127 0.7423", "Sc": "0.1570 0.7516 0.9894; 0.3285 0.9992 0.0091; 0.5021 0.2512 0.0009; 0.3325 0.9937 0.4807; 0.3315 0.1599 0.7349; 0.5022 0.4175 0.7418; 0.3320 0.6773 0.2420; 0.3305 0.5000 0.4754; 0.3373 0.6741 0.7419; 0.6731 0.9938 0.9933; 0.8334 0.4108 0.2510; 0.6692 0.6723 0.2409", "Mg": "0.0006 0.6721 0.2513; 0.6654 0.5047 0.9971", "N": "0.9996 0.0028 0.1934; 0.1642 0.2451 0.1997; 0.9966 0.1621 0.4415; 0.1457 0.4096 0.4433; 0.9980 0.0009 0.6909; 0.1452 0.2458 0.6870; 0.0014 0.1659 0.9453; 0.1670 0.4163 0.9586; 0.0095 0.4957 0.1927; 0.1657 0.7685 0.1904; 0.9975 0.6663 0.4581; 0.1453 0.9116 0.4452; 0.9999 0.5122 0.6900; 0.1502 0.7572 0.7030; 0.9815 0.6541 0.9384; 0.1551 0.9278 0.9350; 0.3323 0.0053 0.2295; 0.5015 0.2446 0.2130; 0.3309 0.1832 0.4573; 0.5175 0.4112 0.4535; 0.3326 0.9821 0.6922; 0.5177 0.2398 0.6908; 0.3201 0.1725 0.9438; 0.4864 0.4216 0.9441; 0.3334 0.4844 0.2143; 0.5002 0.7708 0.1859; 0.3329 0.6868 0.4603; 0.5206 0.9121 0.4449; 0.3267 0.4991 0.6829; 0.5175 0.7571 0.6916; 0.3425 0.6584 0.9593; 0.4948 0.9094 0.9340; 0.6688 0.0023 0.2023; 0.8332 0.2332 0.1932; 0.6712 0.1616 0.4474; 0.8331 0.4128 0.4689; 0.6714 0.9963 0.6981; 0.8356 0.2340 0.6897; 0.6820 0.1699 0.9358; 0.8472 0.4057 0.9467; 0.6563 0.4928 0.2018; 0.8367 0.7667 0.1863; 0.6707 0.6676 0.4513; 0.8344 0.9163 0.4456; 0.6727 0.5184 0.6951; 0.8333 0.7558 0.6932; 0.6689 0.6825 0.9458; 0.8522 0.9115 0.9368"}}, "run_times": ["one phase's search with PET-MAD, and its r²SCAN+rVV10 relaxations in our DFT code, 2 runs (96 atoms): 218 to 321 s each on 8 vCPUs (Intel Xeon).", "r²SCAN+rVV10 relaxations and responses to fields and strains, for 1 phase, in our DFT code (96 atoms): 2,734 s on 16 vCPUs (Intel Xeon).", "the phases relaxed again in r²SCAN, in our DFT code, with steps from PET-MAD (96 atoms): 37 s on 8 vCPUs (AMD EPYC).", "r²SCAN relaxations and responses to fields and strains, for 1 phase, in our DFT code (96 atoms): 924 s on 16 vCPUs (AMD EPYC 9755).", "the phases relaxed again in PBEsol, in our DFT code, with steps from PET-MAD (96 atoms): 36 s on 8 vCPUs (AMD EPYC).", "PBEsol relaxations and responses to fields and strains, for 1 phase, in our DFT code (96 atoms): 495 s on 16 vCPUs (Intel Xeon).", "the phases relaxed again in LDA, in our DFT code, with steps from PET-MAD (96 atoms): 47 s on 8 vCPUs (AMD EPYC).", "LDA relaxations and responses to fields and strains, for 1 phase, in our DFT code (96 atoms): 288 s on 16 vCPUs (AMD EPYC).", "HSE06 relaxations and responses to fields and strains, for 1 phase, in our DFT code (96 atoms): 5,324 s on 16 vCPUs (AMD EPYC)."]}